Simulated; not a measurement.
{"formula": "MgHg2Te3", "space_group": "Cc", "property": "point defect", "of": {"defect": "Hg vacancy", "site": ["Hg", "4a", 0.0017, 0.4171, 1.0021]}, "method": {"name": "r²SCAN+rVV10 supercell at one k-point, searched from several starting structures in PBEsol, corrected for its size, and set against HSE06's band edges", "program": "VASP 6.6.1, with our DFT code for the band edges and the permittivity, and pydefect 0.10.1 for the correction"}, "notes": ["The remaining notes are on the crystal's structure and ground state.", "The ground state's two gaps alone don't show whether spin–orbit coupling has inverted the bands.", "Without spin–orbit coupling, a narrow gap in r²SCAN+rVV10 of a compound of Sb, Te, Hg or Tl can be too wide as well as too narrow.", "With spin–orbit coupling a gap in r²SCAN+rVV10 is usually too narrow, unless the bands are inverted, so it needn't be nearer the real one than the gap without."], "caution": "Some of these results are doubtful; see the notes after them.", "values": {"host_band_gap_eV": 1.05, "stable_charges": [2, 0, -2], "further_charges_may_be_stable": true, "transition_levels": [{"charges": "+2/0", "above_valence_band_eV": 0.02, "below_conduction_band_eV": 1.03}, {"charges": "0/-2", "above_valence_band_eV": 0.34, "below_conduction_band_eV": 0.71}], "formation_energy_with_fermi_level_at_valence_band_top_eV": {"+2": 1.56, "0": 1.61, "-2": 2.3}, "formation_energy_with_fermi_level_in_mid_gap_eV": 1.24, "growth_for_these_energies": {"favours_the_defect": "most", "chemical_potentials_from_elements_at_0_K_eV": {"Hg": -0.23}, "in_equilibrium_with": ["the phases into which the crystal would decompose, in its place", "solid HgTe from the Materials Project", "solid MgTe from the Materials Project", "solid MgTe₂ from the Materials Project"]}, "opposite_growth": {"chemical_potentials_from_elements_at_0_K_eV": {"Hg": 0.0}, "in_equilibrium_with": ["the phases into which the crystal would decompose, in its place", "elemental Hg"], "adds_to_formation_energy_eV": 0.23}}, "structure": {"cell": {"a": 7.952, "b": 13.764, "c": 7.976, "beta": 109.63}, "sites": [["Mg", "4a", 0, 0.0832, 0], ["Hg", "4a", 0.0017, 0.4171, 1.0021], ["Hg", "4a", 0.0029, 0.2491, 0.504], ["Te", "4a", 0.3723, 0.0841, 0.1258], ["Te", "4a", 0.3799, 0.252, 0.6274], ["Te", "4a", 0.3798, 0.4196, 0.1303]], "relaxed_in": "r²SCAN+rVV10", "starting_structure": "a calculated one from the Open Quantum Materials Database"}, "ground_state": {"method": "r²SCAN+rVV10", "program": "our DFT code", "energy_above_hull_meV_per_atom": 13, "magnetic_order": "none"}, "notes_on_the_results": {"notes": ["Charges from +2 to −2 were calculated, in a supercell of 48 atoms whose images lie 12.2 Å apart. There, at one mean-value k-point, away from Γ, VASP relaxed 30 defect structures with PBEsol, and then, with r²SCAN+rVV10, the best at each charge that the defect held. A relaxation stops, often at its first step in the second functional, once it is predicted to gain under 4 meV more in the first or 8 meV in the second, and that gain is counted. One that runs out of steps may have up to 50 meV left. The size correction (after Kumagai and Oba) uses a static permittivity taken as 15.0 to 16.0 by axis. In our DFT code's perturbation theory with r²SCAN a polar vibration is too near zero in frequency to fix the permittivity, and that vibration is taken as real and very soft. Of two sites it is on the one that is lowest at a charge of −2, by 0.00 eV in PBEsol. Its other charges were started only there, and on another site its levels may differ.", "Aligned by the mean electrostatic potential, HSE06's valence-band top lies 0.22 eV below r²SCAN+rVV10's, and its conduction-band bottom 0.17 eV above r²SCAN+rVV10's, whose gap is 0.66 eV with the supercell's settings. These values leave out spin–orbit coupling, which narrows the ground state's gap by 0.24 eV. Unless it is said below, a deep level stays put while those edges move, so its depth changes by that edge's shift.", "The level (+2/0) takes more than one electron at once, and there the charge +1 lies at most 0.02 eV higher (which is what a free hole adds to the charge of 0), so the size of any negative U isn't known. The level (0/−2) takes more than one electron at once (negative U), and there the charge −1 lies 0.25 eV higher by a hydrogen-like estimate.", "At a charge of −2, its 4 nearest Te (at first 2.83 Å away) move about 0.35 Å inwards. At a charge of 0, one Te atom nearby moves 1.0 Å towards the site, and then has 1 Te at 2.83 Å, 1 Hg at 2.84 Å and 1 Mg at 2.85 Å, while one other Te atom moves 0.8 Å towards the site. At a charge of +2, one Te atom nearby moves 3.5 Å, into the empty site, and then has 3 Te at 2.90 to 2.97 Å.", "These energies put the crystal 13 meV per atom above its competing phases of other formulas, which is within the functional's error, so it is taken as level with them, which narrows the chemical potentials' range or fixes them.", "At a charge of 0 at least one starting structure didn't settle, or rearranged the whole cell, and is left out. At a charge of 0 or above, the vacancy's holes can bond the anions around it in many ways. So further starting structures brought those anions together, or moved one towards the empty site. The most promising new structures, if any, were also relaxed in r²SCAN+rVV10, and count where it finds them clearly lower. A still lower one isn't ruled out. That near the valence-band top, and at so high a charge, (+2/0) may not lie in the gap at all, given the error of the correction for the cell's size.", "The level (+2/0) lies inside r²SCAN's own valence band, and would leave the gap if it moved with that edge to HSE06's. At a charge of +2 it has in effect become Te on Hg's site beside a vacancy of Te. No barrier to that change was calculated, so a plain vacancy may persist, with other levels. Only the nearest neighbours are listed, so longer bonds may be left out."], "on_the_method": {"known_error": "This sort of defect wasn't checked systematically, but donors' levels deeper than 0.1 eV were 0.4 eV from measured ones on average, and anion vacancies' 0.6 eV; formation energies were 0.5 eV off for Schottky and Frenkel pairs, nearly all in halides, and a like calculation of neutral oxygen vacancies was 0.8 eV off."}}, "run_times": {"this_property": ["Our DFT code, r²SCAN single point, 2 runs (12 atoms): 11 s (3×3×3 k-mesh) and 1.9 min (96 k-points) on 4 vCPUs (AMD EPYC).", "Our DFT code, r²SCAN single point with band energies, 2 runs (12 atoms, 63 k-points): 37 s (bands at 5 k-points) and 87 s (bands at 84 k-points) on 4 vCPUs (Intel Xeon 6975P-C).", "Our DFT code, HSE06 single point with band energies (12 atoms, 36 k-points, bands at 1 k-point): 1.8 min on 32 vCPUs (AMD EPYC).", "Our DFT code, r²SCAN single point with band energies (12 atoms, 60 k-points, bands at 4 k-points): 30 s on 4 vCPUs (AMD EPYC).", "Our DFT code, r²SCAN DFPT Γ-point phonons, permittivity and Born charges with their ground state (12 atoms, 96 k-points, further k-points of its own for the field's response): 4.6 min on 16 vCPUs (AMD EPYC).", "pydefect, finite-size charge corrections, 19 runs: 2 to 3 s each on 4 vCPUs (AMD EPYC), summing to 42 s.", "Its runs, timed or not, include those on the perfect crystal, and any on an element, but not those behind its hull of competing phases."]}}